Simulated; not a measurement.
{"formula": "Rb2SiTeSeS", "space_group": "C2/m", "property": "effective masses", "method": {"name": "r²SCAN+rVV10 without spin–orbit coupling or phonons, as the bare bands' conductivity masses, averaged over each edge's carriers at 300 K", "program": "The DFT code and BoltzTraP2 26.3.1", "known_error": "In our tests against HSE06 with spin–orbit coupling, r²SCAN's mean masses were 8% off for the electrons of 12 semiconductors and 13% off for the holes of nine, which were mostly too light."}, "notes": ["A carrier's mass is the harmonic mean over directions.", "The distance to the next band is the least at one k-point, among the states within 0.1 eV of the edge.", "Spin–orbit coupling on its heavy atoms can change the masses markedly.", "Coordinates of k are in the reciprocal axes of the conventional cell.", "The remaining notes are on the crystal's structure and ground state.", "The gap in r²SCAN+rVV10 is typically 20 to 30% too narrow, by our tests.", "With spin–orbit coupling a gap in r²SCAN+rVV10 is usually too narrow, so it needn't be nearer the real one than the gap without."], "values": {"electron_mass_mₑ": 1.0, "electron_masses_by_direction_mₑ": {"at 18° from the normal to the bc plane": 0.72, "along b": 0.92, "at 18° from c": 2.5}, "electron_density_of_states_mass_mₑ": 1.2, "effective_density_of_conduction_states_at_300_K_per_cm3": 3.2e+19, "conduction_bottom_at": "zone-boundary point k = (1, 0, −0.5)", "distance_to_the_next_conduction_band_eV": 0.58, "hole_mass_mₑ": 1.9, "hole_masses_by_direction_mₑ": {"along b": 1.1, "at 14° from the normal to the ab plane": 2.0, "at 14° from a": 5.6}, "hole_density_of_states_mass_mₑ": 3.0, "effective_density_of_valence_states_at_300_K_per_cm3": 1.3e+20, "valence_top_at": "zone-boundary point k = (1, 0, −0.5)", "distance_to_the_next_valence_band_eV": 0.0}, "structure": {"cell": {"a": 14.459, "b": 7.171, "c": 10.12, "beta": 126.98}, "sites": [["Rb", "4i", 0.0882, 0, 0.3449], ["Rb", "4i", 0.3193, 0, 0.2064], ["Si", "4i", 0.3913, 0, 0.8277], ["Te", "4i", 0.2001, 0, 0.771], ["Se", "4i", 0.3878, 0, 0.6058], ["S", "4g", 0, 0.2741, 0]], "relaxed_in": "r²SCAN+rVV10", "starting_structure": "a calculated one from the Open Quantum Materials Database"}, "ground_state": {"method": "r²SCAN+rVV10", "program": "dft", "energy_above_hull_meV_per_atom": 12, "magnetic_order": "none"}, "run_times": {"this_property": ["r²SCAN+rVV10 single point with band energies, 5 runs (12 atoms, 24 k-points): from 7 s (bands at 44 k-points) to 33 s (bands at 320 k-points) on 16 vCPUs, summing to 1.8 min.", "BoltzTraP2, band interpolation and Boltzmann transport (12 atoms, 7 bands, 554 irreducible k-points): 5 s on 4 vCPUs (Intel Xeon).", "Together these used 29 vCPU-minutes."]}}